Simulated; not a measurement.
{"formula": "Bi2InCrO6", "space_group": "P2_1/c", "property": "surface energy and band edges", "of": {"face": "(0 1 0)", "termination": "O, with O at 0.15 Å and BiO at 0.95 Å beneath it as cut"}, "method": {"name": "r²SCAN+U (U = 1 eV on Cr) on a slab, with HSE06 for the band edges that are marked so", "program": "dft", "known_error": "Magnets with a gap are untested, and on ten faces of other crystals ionisation energies were on average 0.8 eV too low in r²SCAN and 0.4 eV off in HSE06, and up to 1.7 and 1.1 too low. No slab in those tests had a U."}, "notes": ["The slab was started in the crystal's magnetic order, and no other was tried at the face.", "The band edges are the crystal's own, and leave out the face's states in the gap.", "The moments are sizes, for each element's outermost atoms, however deep those lie. Each is within a sphere whose radius is about 0.4 of its atom's shortest bond, so a change in that bond at the face changes the value by that alone.", "The cut breaks 4.6 Bi–O (2.52 Å), 4.6 Cr–O (2.02 Å) and 4.6 In–O (2.17 Å) bonds per nm², besides 9.2 Bi–O (2.71 to 2.84 Å) contacts, for the two new faces together.", "With a U, the d or f electrons at a face may have several states, and no other was sought.", "The slab is bare and stoichiometric. A learned potential (PET-OMat) chose its cut and starting positions, from which r²SCAN+U relaxed it, with its middle held. A reconstruction may have been missed.", "The remaining notes are on the crystal's structure and ground state.", "In our tests on oxides, the gap in r²SCAN with a U missed measured ones by 0.5 eV on average, and was about as often too wide as too narrow.", "With spin–orbit coupling a gap in r²SCAN+U is usually too narrow, so it needn't be nearer the real one than the gap without.", "r²SCAN+U can choose the wrong magnetic order, or give one to a crystal that really has none."], "caution": "The crystal's structure or ground state is in some doubt; see the notes after the results.", "structure": {"cell": {"a": 5.473, "b": 5.841, "c": 9.632, "beta": 124.46}, "sites": [["Bi", "4e", 0.2348, 0.0469, 0.7448], ["In", "2a", 0, 0, 0], ["Cr", "2d", 0.5, 0, 0.5], ["O", "4e", 0.1452, 0.1785, 0.4554], ["O", "4e", 0.2692, 0.7047, 0.4443], ["O", "4e", 0.3722, 0.0371, 0.2605]], "relaxed_in": "r²SCAN+U (U = 1 eV on Cr)", "starting_structure": "a calculated one from the Alexandria database", "slab": {"atoms": 60, "thickness_A": 17.5, "surface_cell": {"a": 5.47, "b": 7.94, "gamma": 90.2}}}, "values": {"surface_energy_J_per_m2": 0.97, "ionisation_energy_eV": 5.42, "electron_affinity_eV": 3.53, "ionisation_energy_hse06_eV": 6.0, "electron_affinity_hse06_eV": 3.2, "gap_at_face_eV": 1.77, "empty_surface_states_below_conduction_bottom_eV": 0.12, "tensile_surface_stress_averaged_over_directions_N_per_m": 1.8, "outer_atoms_move_out_from_slab_middle_A": {"O": -0.23}, "moment_within_spheres_of_topmost_atoms_μB": {"Cr": 2.33}, "their_moment_within_spheres_in_the_crystal_μB": {"Cr": 2.46}}, "ground_state": {"method": "r²SCAN+U", "program": "dft", "energy_above_hull_meV_per_atom": 45, "magnetic_order": "ferromagnetic", "kind_of_order_is_decided_in_this_method": false}, "notes_on_the_results": {"notes": ["The values leave out spin–orbit coupling, which takes the crystal's gap from 1.89 to 1.69 eV, and can move both band edges.", "The remaining notes are on the crystal's structure and ground state.", "The magnetic order is undecided, since the lowest states are too close to rank with confidence.", "The gap depends on the order: in r²SCAN+U and on the same k-points, another state, with opposed spins and no net moment, has a gap that is 0.30 eV wider."]}, "run_times": {"this_property": ["The learned potential PET-OMat, first guess at the structure, which DFT may not use (20 atoms): 10 s on 4 vCPUs (AMD EPYC).", "The learned potential PET-OMat, screening and relaxations of candidate slabs, 3 runs (at most 96 atoms): from 59 s (1 face) to 4.3 min (14 faces) on 16 vCPUs, summing to 6.3 min.", "r²SCAN+U relaxation in a fixed cell, 8 runs (9 k-points, spin-polarised, cell with vacuum): from 53 s (60 atoms, 8 steps) to 2.2 min (60 atoms, 7 steps) on 16 vCPUs, summing to 13 min.", "r²SCAN+U single point, 15 runs (spin-polarised): from 13 s (20 atoms, 60 k-points) to 1.8 min (60 atoms, 16 k-points, cell with vacuum) on 16 vCPUs, summing to 13 min.", "r²SCAN+U single point with band energies, 4 runs (60 atoms, spin-polarised, cell with vacuum): from 3.9 min (12 k-points, bands at 22 k-points) to 6.5 min (12 k-points, bands at 29 k-points) on 16 vCPUs (Intel Xeon), summing to 21 min.", "r²SCAN+U single point with band energies (20 atoms, 36 k-points, bands at 1 k-point, spin-polarised): 32 s on 4 vCPUs (Intel Xeon).", "HSE06 single point with band energies (20 atoms, 36 k-points, bands at 4 k-points, spin-polarised): 2.1 min on 16 vCPUs (Intel Xeon).", "HSE06 single point, 4 runs (40 atoms, spin-polarised, cell with vacuum): from 3.9 min (9 k-points) to 6.2 min (6 k-points) on 16 vCPUs (Intel Xeon), summing to 21 min.", "Together these used 20 vCPU-hours.", "These runs were for 4 cuts of its faces together."]}}